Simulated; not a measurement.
{"property": "core-level binding energies and their shifts (XPS)", "surface": "amorphous SiO₂ with 4.1 Si–CH₃ per nm²", "species": "benzotriazole (benzotriazole), adsorbed whole. No atom of it is within bonding distance of the surface. It donates 1 hydrogen bond.", "structure_from": "r²SCAN+rVV10 in our DFT code relaxed it, after a search with a learned potential. It's the lowest structure found in which the adsorbate stays whole, and its reactions, which may lead lower, weren't searched for. In that functional it lies at -0.88 eV from the clean slab and the free adsorbate.", "series": ["Core levels after adsorption of aromatic rings on amorphous SiO₂ with 4.1 Si–CH₃ per nm², changing the ring", "Core levels after adsorption of benzotriazole on the metals, nitrides and oxides that meet in selective deposition, changing the surface", "Core levels after adsorption of benzotriazole on amorphous SiO₂, changing how the surface is ended"], "slab": "The slab was cut from a glass that the learned potential PET-MAD-S 1.6 quenched from the melt, and that r²SCAN+rVV10 relaxed to zero stress. Its lower part is held, and the cut bonds there are capped with H or OH. That potential chose which silanols to condense, and annealed the top, and r²SCAN+rVV10 then chose among several forms. CH₃ took the place of every silanol's OH, and one Si bears two. Here its cell has 54 O, 29 Si, 29 H, 12 C and 3 N in all, on 1.45 nm², which makes 0.69 of the added species per nm². This is one patch of 1.5 nm² of one glass, whose sites differ from each other and from other patches'. It has strained small rings, and hollows about 5 Å deep. Its CH₃ are crowded, so taking one off can also release strain.", "definition": "A binding energy is the energy that takes one electron out of that atom's core shell, with the other electrons relaxed and the nuclei held, as in the main line of an X-ray photoelectron spectrum (XPS). It counts from the clean face's vacuum level, with the substrate's own lines held where they are on the clean face, as spectra are aligned in practice. A measured spectrum counts from the sample's Fermi level, and so lies several eV lower, so it's the distances between the lines here, the substrate's included, that compare with one. A shift is this line less the other, so that a positive one is a higher binding energy. Its initial-state part is the change in the depth of the shell's Kohn–Sham level without a hole, and its final-state part is the rest, which is negative where the hole is better screened. Satellites, multiplets and vibrations are left out.", "method": "Plane-wave PAW DFT in VASP 6.6.1, in r²SCAN, HSE06 and PBEsol, all on that one structure, with a cutoff of 450 eV, real-space projectors, Gaussian smearing of 0.05 eV, the Γ point, and the Coulomb kernel cut off across the vacuum. The PAW files are O, Si_GW, H, C and N_GW. Each energy is the difference of two self-consistent total energies, with and without the hole (ΔSCF). The hole is spherical and has no spin, and the rest of the core is frozen. The runs have no spin. The electron leaves the slab. Our own classical correction turns the thin slab, with a hole in every cell, into a thick solid with one hole. It treats the hole as a charge in a layered dielectric (after Komsa and Pasquarello, Phys. Rev. Lett. 110, 095505, 2013), whose permittivity is the slab's own answer to a field in r²SCAN. With a hole the bands' fillings are held, with few or no empty bands, so VASP's warnings of too few bands and of their order are expected. The energy is minimised until a step gains under 3 meV, or for at most 16 steps (twice, if those still gain over 30), in PBEsol from the ground state's orbitals, and then in each other functional from the last one's. That aims at the state which grows out of the ground state, though where the hole pulls an empty level down, electrons can drift into it. Charges are Bader's, from critic2, and count the hole's own. They're only a rough guide to a shift, since a hole makes its atom's basin swell, and the border between two atoms of one element moves easily. So a species' gain of Bader electrons overstates what the hole draws from the slab, most of all where its atom is bonded to the surface. A bond here is a distance within about 0.4 Å of the sum of two covalent radii.", "scale": "The calculation gives only differences, so each functional is made to match one measured line of each element, which no shift depends on: N 1s at 405.52 eV in NH3 gas (as given by Jana and Herbert, 2023); C 1s at 290.84 eV in CH4 gas (as given by Wang and Chong, 2025); O 1s at 539.9 eV in H2O gas (as given by Ozaki et al., 2016); Si 2p3/2 at 107.1 eV in SiH4 gas (our estimate from the 107.3 eV that Ozaki et al., 2016 give for Si 2p, which we take for the doublet's centre).", "known_errors": "Our lab check was on OH, water and small molecules on oxides, half of them on TiO₂. r²SCAN missed 14 measured shifts between two lines of one element in one sample by 0.30 eV on average, or 11% of their mean size (HSE06 by 0.31 eV and PBEsol by 0.29 eV), and by 1.1 at most, and had the right sign in 14 of the 14 of 0.2 eV or more. It missed 4 distances between lines of unlike elements by 0.34 eV on average, or 0.16% (HSE06 by 0.26 eV and PBEsol by 0.53 eV), and by 0.5 at most. That met our own marks. It had no case like this one, with such a species on this sort of substrate, so these values' errors may be larger. On the molecules by which we chose the PAW files, r²SCAN's shifts differed on average from those of all-electron PySCF, whose whole core relaxes, by 0.04 eV for N (1%; 8 molecules; 0.02 eV in the final-state part alone), 0.05 eV for C (1%; 10 molecules; 0.03 eV in the final-state part alone), 0.03 eV for O (2%; 8 molecules; 0.05 eV in the final-state part alone) and 0.18 eV for Si (7%; 6 molecules; 0.11 eV in the final-state part alone). In tests on a few insulators and semiconductors, a line moved by 0.03 eV on average and 0.16 at most with the holes twice as far apart, at the same coverage (21 holes, in PBEsol); by 0.03 eV on average and 0.10 at most with a thicker slab (9 holes, in PBEsol); by 0.01 eV on average and 0.08 at most with a finer k-mesh (15 holes, in PBEsol); by 0.03 eV on average and 0.13 at most with a cutoff of 600 eV and exact projectors (9 holes, in r²SCAN). Between our thin slabs of one compound, the distance of the substrate's own lines from each other varies by up to about 0.4 eV (0.7 in SrTiO₃). No shift of a surface species from a free molecule was checked against measurements, and such a one also has the error of the face's vacuum level. The lines are for this coverage, and include the field of the species in the other cells. In three PBEsol tests outside metals, a quarter of the coverage moved a line by 0.14 to 0.37 eV, or 14 to 27% of the species' change to the vacuum level. A line also depends on its structure: bonds 0.02 Å shorter moved one molecule's Hf 4f by 0.22 eV.", "substrate": {"about": "Its own lines are of a hole on one atom near the clean slab's middle, which is only 5 Å under its outermost atoms, moved by their initial-state shifts to the mean of that element's atoms there.", "binding_energy_eV": {"Si 2p3/2": {"r²SCAN": 108.09, "HSE06": 108.1, "PBEsol": 107.83}, "O 1s": {"r²SCAN": 537.34, "HSE06": 537.28, "PBEsol": 537.31}}, "standard_deviation_of_those_atoms'_levels_in_r²SCAN_eV": {"Si": 0.22, "O": 0.18}, "electronic_permittivity_in_the_slab's_middle_in_r²SCAN": 2.3, "change_of_the_vacuum_level_from_the_clean_face's_in_r²SCAN_eV": 0.2}, "lines": [{"line": "N 1s", "atom": "N1", "which_is": "N in benzotriazole (which has no bond to the surface), bonded to H, N and C", "atoms_like_it_with_itself": 1, "bond_lengths_ang": {"H": [1.01], "N": [1.35], "C": [1.36]}, "hydrogen_bonds": ["donated to O, 2.19 Å from the H"], "height_over_the_clean_face's_outermost_heavy_atom_ang": -2.4, "binding_energy_eV": {"r²SCAN": 405.46, "HSE06": 405.47, "PBEsol": 405.44}, "shifts": [{"from": "free benzotriazole's N bonded to H, C and N", "eV": {"r²SCAN": -1.47, "HSE06": -1.51, "PBEsol": -1.54}, "initial-state_part_in_r²SCAN_eV": -0.5, "final-state_part_in_r²SCAN_eV": -0.97}], "in_r²SCAN": {"bader_charge_without_and_with_the_hole_e": [-0.92, -0.99], "species'_gain_of_bader_electrons_with_the_hole": 0.08, "correction_for_the_hole's_images_already_included_eV": 2.2}}, {"line": "C 1s", "atom": "C2", "which_is": "C in benzotriazole (which has no bond to the surface), bonded to N and 2 C", "atoms_like_it_with_itself": 1, "bond_lengths_ang": {"N": [1.38], "C": [1.4, 1.41]}, "height_over_the_clean_face's_outermost_heavy_atom_ang": -0.4, "binding_energy_eV": {"r²SCAN": 289.97, "HSE06": 290.02, "PBEsol": 290.03}, "shifts": [{"from": "free benzotriazole's C bonded to N and 2 C (the one at 291.17 eV in r²SCAN, 1.38, 1.40 and 1.41 Å from its heavy neighbours)", "eV": {"r²SCAN": -1.2, "HSE06": -1.22, "PBEsol": -1.26}, "initial-state_part_in_r²SCAN_eV": -0.34, "final-state_part_in_r²SCAN_eV": -0.86}], "in_r²SCAN": {"bader_charge_without_and_with_the_hole_e": [0.43, -0.85], "species'_gain_of_bader_electrons_with_the_hole": 0.07, "correction_for_the_hole's_images_already_included_eV": 2.26}}, {"line": "C 1s", "atom": "C3", "which_is": "C in benzotriazole (which has no bond to the surface), bonded to N and 2 C", "atoms_like_it_with_itself": 1, "bond_lengths_ang": {"N": [1.36], "C": [1.39, 1.41]}, "height_over_the_clean_face's_outermost_heavy_atom_ang": -1.6, "binding_energy_eV": {"r²SCAN": 290.48, "HSE06": 290.54, "PBEsol": 290.5}, "shifts": [{"from": "free benzotriazole's C bonded to N and 2 C (the one at 291.79 eV in r²SCAN, 1.36, 1.39 and 1.41 Å from its heavy neighbours)", "eV": {"r²SCAN": -1.32, "HSE06": -1.33, "PBEsol": -1.37}, "initial-state_part_in_r²SCAN_eV": -0.43, "final-state_part_in_r²SCAN_eV": -0.89}], "in_r²SCAN": {"bader_charge_without_and_with_the_hole_e": [0.35, -0.8], "species'_gain_of_bader_electrons_with_the_hole": 0.08, "correction_for_the_hole's_images_already_included_eV": 2.23}}, {"line": "N 1s", "atom": "N4", "which_is": "N in benzotriazole (which has no bond to the surface), bonded to 2 N", "atoms_like_it_with_itself": 1, "bond_lengths_ang": {"N": [1.29, 1.35]}, "height_over_the_clean_face's_outermost_heavy_atom_ang": -1.7, "binding_energy_eV": {"r²SCAN": 404.88, "HSE06": 405.01, "PBEsol": 404.89}, "shifts": [{"from": "free benzotriazole's N bonded to 2 N", "eV": {"r²SCAN": -1.27, "HSE06": -1.28, "PBEsol": -1.33}, "initial-state_part_in_r²SCAN_eV": -0.37, "final-state_part_in_r²SCAN_eV": -0.9}], "in_r²SCAN": {"bader_charge_without_and_with_the_hole_e": [-0.05, -0.34], "species'_gain_of_bader_electrons_with_the_hole": 0.08, "correction_for_the_hole's_images_already_included_eV": 2.23}}, {"line": "N 1s", "atom": "N5", "which_is": "N in benzotriazole (which has no bond to the surface), bonded to N and C", "atoms_like_it_with_itself": 1, "bond_lengths_ang": {"N": [1.29], "C": [1.38]}, "height_over_the_clean_face's_outermost_heavy_atom_ang": -0.5, "binding_energy_eV": {"r²SCAN": 403.92, "HSE06": 404.04, "PBEsol": 403.95}, "shifts": [{"from": "free benzotriazole's N bonded to N and C", "eV": {"r²SCAN": -1.26, "HSE06": -1.27, "PBEsol": -1.32}, "initial-state_part_in_r²SCAN_eV": -0.36, "final-state_part_in_r²SCAN_eV": -0.9}], "in_r²SCAN": {"bader_charge_without_and_with_the_hole_e": [-0.58, -0.7], "species'_gain_of_bader_electrons_with_the_hole": 0.08, "correction_for_the_hole's_images_already_included_eV": 2.24}}, {"line": "C 1s", "atom": "C6", "which_is": "C in benzotriazole (which has no bond to the surface), bonded to H and 2 C", "atoms_like_it_with_itself": 4, "bond_lengths_ang": {"H": [1.08], "C": [1.38, 1.41]}, "height_over_the_clean_face's_outermost_heavy_atom_ang": -0.8, "binding_energy_eV": {"r²SCAN": 289.31, "HSE06": 289.34, "PBEsol": 289.32}, "shifts": [{"from": "free benzotriazole's C bonded to H and 2 C (the mean of 4 such atoms, at 290.61 eV in r²SCAN, which lie from 290.48 to 290.77)", "eV": {"r²SCAN": -1.31, "HSE06": -1.31, "PBEsol": -1.37}, "initial-state_part_in_r²SCAN_eV": -0.45, "final-state_part_in_r²SCAN_eV": -0.86}], "in_r²SCAN": {"bader_charge_without_and_with_the_hole_e": [-0.04, -1.24], "species'_gain_of_bader_electrons_with_the_hole": 0.07, "range_of_the_like_atoms'_initial-state_shifts_from_this_one_eV": [-0.04, 0.12], "correction_for_the_hole's_images_already_included_eV": 2.25}}], "agreement_of_the_functionals": {"shifts_whose_sign_they_agree_on": 6, "shifts_whose_sign_they_disagree_on": 0, "their_mean_span": "0.06 eV, or 5% of the shifts' mean size"}, "clean_face's_top_atoms'_binding_energies_in_r²SCAN_eV": ["C bonded to 3 H and Si, 0.7 Å deep: 289.31"], "structure": {"about": "In Å, with z along the outward normal. The atoms with lines are numbered, and the rest of the species and the slab's nearest atoms follow.", "cell_ang": [[12.048, 0.0, 0.0], [-0.184, 12.041, 0.0], [0.0, 0.0, 23.0]], "atoms": ["N1 0.00 0.00 0.00", "C2 -0.72 -0.43 2.00", "C3 -0.43 -1.04 0.76", "N4 -0.04 1.16 0.70", "N5 -0.47 0.92 1.89", "C6 -1.05 -3.15 1.61", "C -1.35 -2.55 2.86", "C -0.59 -2.41 0.54", "C -1.18 -1.20 3.07", "H -1.70 -3.18 3.67", "H -1.17 -4.22 1.50", "H -0.35 -2.87 -0.40", "H 0.22 0.04 -0.99", "H -1.40 -0.74 4.03", "O -0.36 1.52 -2.50", "H 2.34 1.55 1.77", "H 2.00 -0.18 1.77", "O -2.72 8.49 -1.90", "O -2.57 1.71 -0.35", "O -1.72 6.18 -0.83", "H -3.59 0.23 2.43", "O 2.37 9.24 -0.55", "H 1.48 9.66 2.46", "H -4.11 -4.78 1.65", "O 1.91 2.45 -1.59", "O 1.55 7.18 0.84", "O 0.05 5.16 0.85", "Si 0.47 2.91 -2.17", "C 2.79 0.56 1.84", "O -3.03 11.14 -1.44", "O 3.50 0.49 -0.97", "O -0.56 3.78 -1.28", "Si -1.13 4.81 -0.17", "Si -1.66 1.52 -3.51", "H 2.54 3.52 0.66", "Si -2.67 6.85 -1.97", "Si 3.20 1.57 -2.11", "Si 2.68 8.33 0.81"]}, "run_times": ["the ground state of a slab in VASP, in PBEsol and then r²SCAN and then HSE06, with its answer to a field (127 atoms): 1,207 s on 16 vCPUs (AMD EPYC).", "a core hole of a slab in VASP, in PBEsol and then r²SCAN and then HSE06, 6 runs (127 atoms): 451 to 925 s each on 16 vCPUs (AMD EPYC, Intel Xeon)."]}